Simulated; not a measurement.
{"formula": "Ba11Ir4O24", "space_group": "I4_1/a", "property": "band gap and magnetic moments under pressure", "method": {"name": "r²SCAN, from cells of slightly less and more volume with the shape and atoms relaxed, at 0 K", "program": "dft", "known_error": "In our tests of r²SCAN on nine mostly stiff crystals without moments, the gap's dE/d ln V was on average 1.0 eV from the measured one and its dE/dP 7 meV per GPa, though a soft crystal's error per GPa can be many times that, and those tests say nothing of a magnet's slopes."}, "notes": ["The remaining notes are on the crystal's structure and ground state.", "The magnetic orders were compared without spin–orbit coupling, which is strong on Ir, and can change which is lowest.", "r²SCAN can choose the wrong magnetic order, or give one to a crystal that really has none."], "caution": "Some of these results are doubtful; see the notes after them.", "structure": {"origin_choice": 2, "cell": {"a": 12.267, "c": 16.74}, "sites": [["Ba", "4a", 0, 0.25, 0.125], ["Ba", "8e", 0, 0.25, 0.3606], ["Ba", "16f", 0.028, 0.0408, 0.7199], ["Ba", "16f", 0.2085, 0.014, 0.1353], ["Ir", "8c", 0, 0, 0], ["Ir", "8d", 0, 0, 0.5], ["O", "16f", 0.0112, 0.4875, 0.1148], ["O", "16f", 0.0732, 0.4261, 0.5835], ["O", "16f", 0.0957, 0.1183, 0.4819], ["O", "16f", 0.0988, 0.4347, 0.4243], ["O", "16f", 0.1127, 0.3872, 0.9881], ["O", "16f", 0.1112, 0.1113, 0.0025]], "relaxed_in": "r²SCAN", "starting_structure": "a guess, made by putting other elements into another crystal's structure, and relaxing or resizing it with learned potentials"}, "values": {"gap_slope_with_pressure_meV_per_GPa": -4.4, "gap_slope_with_log_volume_eV": 0.39, "least_direct_gap_slope_with_log_volume_eV": 0.48, "log_moment_slope_with_log_volume": 0.18, "hydrostatic_bulk_modulus_GPa": 89.8}, "ground_state": {"method": "r²SCAN", "program": "dft", "energy_above_hull_meV_per_atom": 0, "band_gap_eV": 0.06, "band_gap_with_spin_orbit_eV": 0.0, "magnetic_order": "antiferromagnetic", "kind_of_order_is_decided_in_this_method": false}, "notes_on_the_results": {"notes": ["With 1% less and more volume (steps of 0.01 in ln V), and the shape and atoms relaxed, in the same magnetic order, the pressure changes by +0.92 and −0.88 GPa, which is a bulk modulus of 89.8 GPa. Each 1% of volume changes a by 0.29% and c by 0.41%.", "The r²SCAN gap changes by −4 meV when squeezed and by +4 meV when stretched, so dE/d ln V is 0.39 eV and dE/dP is −4.4 meV per GPa.", "The least direct gap changes by −5 meV when squeezed and by +4 meV when stretched, so its dE/d ln V is 0.48 eV and its dE/dP is −5.3 meV per GPa.", "The integral of the spin density's size, which is 0.26 μB per atom, changes by −0.17% when squeezed and by +0.19% when stretched, so d ln m/d ln V is 0.18.", "A slope of under 1 eV in the volume is within the method's error, so even its sign is unsure.", "Spin–orbit coupling closes the gap in r²SCAN, so these values, which leave it out, may be far off.", "The remaining notes are on the crystal's structure and ground state.", "The magnetic order is undecided, since the lowest states are too close to rank with confidence.", "Without a U, the gap in r²SCAN of a compound with moments on an open d shell can be several times too narrow."]}, "run_times": {"this_property": ["r²SCAN relaxation in a fixed cell, 5 runs (78 atoms, 4×4×4 k-mesh, spin-polarised): from 4.5 min (2 steps) to 12 min (5 steps) on 16 vCPUs (AMD EPYC), summing to 44 min.", "r²SCAN single point with band energies, 3 runs (78 atoms, 4×4×4 k-mesh, bands at 77 k-points, spin-polarised): 5.3 to 7.5 min each on 16 vCPUs (AMD EPYC), summing to 19 min.", "Together these used 17 vCPU-hours."]}}